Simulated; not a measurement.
{"formula": "LaCuZn3", "space_group": "Cmcm", "property": "electric field gradients and quadrupole couplings", "method": {"name": "r²SCAN", "program": "dft", "known_error": "In our tests on 74 crystals, 83 quadrupole couplings of various elements lay typically 10% from the measured ones, and within 25% four times in five, though small ones can be far off."}, "notes": ["The gradients are for atoms at rest. Vzz is the tensor's principal value of largest size. A coupling is the size of eQVzz/h, for the isotope's tabulated quadrupole moment Q (Stone, IAEA, INDC(NDS)-0833, 2021). A site's number counts its element's sites in the structure's order."], "caution": "Some of these results are doubtful; see the notes after them.", "structure": {"cell": {"a": 5.97, "b": 10.121, "c": 6.206}, "sites": [["La", "4c", 0, 0.2349, 0.25], ["Cu", "4c", 0, 0.6431, 0.25], ["Zn", "4c", 0, 0.884, 0.25], ["Zn", "8e", 0.2826, 0, 0]], "relaxed_in": "r²SCAN", "starting_structure": "a calculated one from the Alexandria database"}, "values": {"sites": {"La": {"Vzz_1e21_V_per_m2": -6.29, "asymmetry": 0.66, "isotope": "139La", "quadrupole_coupling_size_MHz": 31.3, "highest_NQR_line_MHz": 6.41}, "Cu": {"Vzz_1e21_V_per_m2": 4.3, "asymmetry": 0.22, "Vzz_axis": "along a", "isotope": "63Cu", "quadrupole_coupling_size_MHz": 22.9, "highest_NQR_line_MHz": 11.5}, "Zn1": {"Vzz_1e21_V_per_m2": -1.49, "asymmetry": 0.62, "isotope": "67Zn", "quadrupole_coupling_size_MHz": 4.39, "highest_NQR_line_MHz": 1.24}, "Zn2": {"Vzz_1e21_V_per_m2": 1.62, "asymmetry": 0.46, "isotope": "67Zn", "quadrupole_coupling_size_MHz": 4.78, "highest_NQR_line_MHz": 1.38}}}, "ground_state": {"method": "r²SCAN", "program": "dft", "energy_above_hull_meV_per_atom": 39, "magnetic_order": "none"}, "notes_on_the_results": {"notes": ["By Löwdin's projections, Cu's d orbitals hold 9.76 electrons, and dxy + dx²−y² − (dxz + dyz)/2 − dz² is +0.01, with z along the axis of Vzz. These counts move charge from anions to cations, so they compare only between sites with like neighbours, and to about 0.03 electron. A positive imbalance makes Vzz more positive, but uneven p orbitals, which aren't counted, often outweigh it.", "At La, Zn1 and Zn2, a coarser mesh of k-points may change the gradient by up to a quarter, or by 0.04 × 10²¹ V/m² where it is small."]}, "run_times": {"this_property": ["r²SCAN single point with electric field gradients, 2 runs (10 atoms): 19 s (1,024 k-points) and 33 s (2,156 k-points) on 16 vCPUs (AMD EPYC).", "r²SCAN single point (10 atoms, 504 k-points): 46 s on 4 vCPUs (AMD EPYC).", "Together these used 17 vCPU-minutes."]}}